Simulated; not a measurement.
{"formula": "CaBO2(OH)", "space_group": "P2_1/c", "property": "elastic stiffness", "method": {"name": "r²SCAN, from the stresses under strains of about 1% with the atoms relaxed, at 0 K", "program": "dft", "known_error": "In our tests of r²SCAN on semiconductors and insulators without moments, the bulk modulus was typically 6% from the measured one (167 crystals), and the shear modulus 4%, mostly too high (57)."}, "notes": ["The constants are the independent ones, in Voigt's notation, with x along a and y in the plane of a and b.", "The first three moduli are a polycrystal's, as Hill's means of Reuss's and Voigt's bounds, and they give the sound speeds and the Debye temperature. The hydrostatic bulk modulus is a single crystal's, in the limit of zero pressure. The minimum conductivity is Cahill's estimate of what vibrations alone would carry in the same solid fully disordered, at high temperature, and isn't the crystal's.", "An elastically stable crystal can still have unstable vibrations.", "The remaining notes are on the crystal's structure and ground state.", "The gap in r²SCAN is typically 20 to 30% too narrow, by our tests."], "caution": "Some of these results are doubtful; see the notes after them.", "values": {"bulk_modulus_GPa": 78.2, "shear_modulus_GPa": 35.3, "young_modulus_GPa": 92.0, "poisson_ratio": 0.3, "elastically_stable": true, "elastic_constants_GPa": {"C11": 110, "C12": 56.1, "C13": 57.5, "C22": 197, "C23": 56.9, "C33": 113, "C44": 56.4, "C55": 37.7, "C66": 29.4, "C15": 2.2, "C25": 0.1, "C35": 33.6, "C46": 13.5}, "density_g_per_cm3": 2.61, "hydrostatic_bulk_modulus_GPa": 71.9, "bulk_modulus_bounds_GPa": [71.9, 84.5], "shear_modulus_bounds_GPa": [29.2, 41.3], "universal_anisotropy_index": 2.2, "bulk_over_shear_modulus": 2.22, "young_moduli_along_x_y_z_GPa": [70.8, 153, 50.3], "linear_compressibilities_along_x_y_z_per_TPa": [4.18, 1.53, 8.19], "longitudinal_sound_speed_km_per_s": 6.92, "transverse_sound_speed_km_per_s": 3.67, "mean_sound_speed_km_per_s": 4.11, "debye_temperature_K": 557, "minimum_lattice_thermal_conductivity_W_per_m_K": 1.6}, "structure": {"cell": {"a": 3.549, "b": 9.538, "c": 8.035, "beta": 110.96}, "sites": [["Ca", "4e", 0.0787, 0.0073, 0.2881], ["H", "4e", 0.2032, 0.7379, 0.6481], ["B", "4e", 0.2886, 0.2369, 0.0748], ["O", "4e", -0.0085, 0.1679, 0.9318], ["O", "4e", 0.3104, 0.1204, 0.5738], ["O", "4e", 0.4793, 0.6534, 0.2903]], "relaxed_in": "r²SCAN", "starting_structure": "a calculated one from the Materials Project"}, "ground_state": {"method": "r²SCAN", "program": "dft", "energy_above_hull_meV_per_atom": 0, "magnetic_order": "none"}, "notes_on_the_results": {"notes": ["The crystal is so anisotropic that its polycrystal's shear modulus, and what follows from that, is only a rough guide.", "The remaining notes are on the crystal's structure and ground state.", "Learned potentials relaxed some other structures of this formula and put them higher, and DFT didn't calculate them, so one may still be lower."]}, "run_times": {"this_property": ["r²SCAN relaxation in a fixed cell for the elastic constants, 8 runs (24 atoms, 72 k-points): from 25 s (5 steps) to 71 s (6 steps) on 4 vCPUs, summing to 5.2 min.", "r²SCAN relaxation in a fixed cell for the elastic constants (24 atoms, 72 k-points, 1 step): 11 s on 16 vCPUs (Intel Xeon).", "Together these used 24 vCPU-minutes."]}}